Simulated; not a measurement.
{"formula": "CoCr2Ti3(PO4)6", "space_group": "P1", "property": "band gap", "method": {"name": "HSE06, without phonons or spin–orbit coupling", "program": "dft", "known_error": "In our tests on 44 magnetic insulators of 3d metals, HSE06 missed the measured gap, mostly an edge of absorption, by 0.7 eV on average, and was usually too wide."}, "notes": ["The remaining notes are on the crystal's structure and ground state.", "r²SCAN+U can choose the wrong magnetic order, or give one to a crystal that really has none.", "With a U, an order of the d orbitals can distort a crystal far more than it really does."], "caution": "The crystal's structure or ground state is in some doubt; see the notes after the results.", "structure": {"cell": {"a": 8.443, "b": 8.448, "c": 8.578, "alpha": 91.7, "beta": 118.22, "gamma": 119.2}, "sites": [["Co", "1a", 0, 0, 0], ["Cr", "1a", 0.2796, 0.86, 0.1354], ["Cr", "1a", 0.2815, 0.3607, 0.6402], ["Ti", "1a", 0.5753, 0.7194, 0.286], ["Ti", "1a", 0.5804, 0.216, 0.7891], ["Ti", "1a", 0.993, 0.5057, 0.4935], ["P", "1a", 0.0803, 0.4114, 0.1771], ["P", "1a", 0.0811, 0.906, 0.3957], ["P", "1a", 0.4945, 0.813, 0.8916], ["P", "1a", 0.4981, 0.3115, 0.1043], ["P", "1a", 0.7689, 0.6048, 0.6753], ["P", "1a", 0.8038, 0.1118, 0.6053], ["O", "1a", 0.0972, 0.7533, 0.4806], ["O", "1a", 0.1101, 0.2555, 0.1523], ["O", "1a", 0.11, 0.4502, 0.3688], ["O", "1a", 0.115, 0.8999, 0.2376], ["O", "1a", 0.2551, 0.1044, 0.5557], ["O", "1a", 0.2555, 0.6092, 0.1872], ["O", "1a", 0.3009, 0.6163, 0.7283], ["O", "1a", 0.335, 0.1209, 0.1026], ["O", "1a", 0.4627, 0.8123, 0.0563], ["O", "1a", 0.468, 0.2913, 0.9119], ["O", "1a", 0.4783, 0.4776, 0.1446], ["O", "1a", 0.4824, 0.9786, 0.827], ["O", "1a", 0.5896, 0.4448, 0.6965], ["O", "1a", 0.6212, 0.9462, 0.4141], ["O", "1a", 0.6502, 0.6624, 0.5128], ["O", "1a", 0.6804, 0.1757, 0.6477], ["O", "1a", 0.7014, 0.8352, 0.9469], ["O", "1a", 0.728, 0.3704, 0.2571], ["O", "1a", 0.8555, 0.8635, 0.3279], ["O", "1a", 0.8579, 0.3655, 0.0139], ["O", "1a", 0.8637, 0.5192, 0.6151], ["O", "1a", 0.9319, 0.0641, 0.7598], ["O", "1a", 0.9557, 0.7648, 0.8602], ["O", "1a", 0.9659, 0.272, 0.5666]], "relaxed_in": "r²SCAN+U (U = 2.3 eV on Co, 1 eV on Cr and 1.4 eV on Ti)", "starting_structure": "a calculated one from the Materials Project"}, "values": {"band_gap_eV": 1.86, "gap_type": "direct", "valence_top_at": "Γ", "conduction_bottom_at": "Γ", "least_direct_gap_eV": 1.86, "sizes_of_the_largest_moments_within_atomic_spheres_μB": {"Cr": 3.27, "Co": 2.62}}, "ground_state": {"method": "r²SCAN+U", "program": "dft", "energy_above_hull_meV_per_atom": 51, "band_gap_eV": 0.66, "magnetic_order": "ferromagnetic", "kind_of_order_is_decided_in_this_method": false}, "notes_on_the_results": {"notes": ["Both edges belong to the majority spin.", "The remaining notes are on the crystal's structure and ground state.", "The crystal's relaxation began in space group R3 with 36 atoms in the primitive cell, and didn't keep that symmetry.", "The lowest calculated mixture of competing phases rests on the fitted energy of Co, with which that metal's compounds are usually off by 0.1 eV for each of its atoms, and seldom by over 0.3. Alloys and other metal-rich compounds of Co are left out in r²SCAN+U, and one of them might lower the mixture.", "The magnetic order is undecided, since the lowest states are too close to rank with confidence."]}, "run_times": {"this_property": ["HSE06 single point with band energies (36 atoms, 3×3×3 k-mesh, bands at 8 k-points, spin-polarised): 2.9 min on 32 vCPUs (AMD EPYC)."]}}